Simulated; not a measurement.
{"material": "YNi on Si(001)", "family": "metallic compounds on silicon and germanium", "design": {"semiconductor": "Si", "face": "(001)", "contact": "YNi"}, "name": "YNi on Si(001)", "semiconductor": "Si", "semiconductor_face": "(001)", "contact": "YNi", "contact_structure": "relaxed from COD 2106095", "contact_space_group": "Pnma", "spin": "none, so any magnetic order is left out", "terminating_element": null, "segregated_element": null, "method": "Periodic cells of alternating semiconductor and contact, each with two interfaces and its own orientation of the contact, which takes the strain. The learned potential PET-MAD chose each cell's endings and arrangement. Our DFT code then relaxed all but the semiconductor's middle in r²SCAN (PAW, 480 eV). A barrier joins r²SCAN's Fermi level to the bulk's HSE06 band edges through the electrostatic potential in that middle, with spin–orbit coupling in the valence edge. It and the interface energy are means of the cell's two interfaces. The interface energy is against the bulk semiconductor and the strained contact, whose strain energy is the learned potential's, at the chemical potentials given, which are in the middle of any range that is left free, and against the pure element for any added atoms. That with no reservoir has each cell at the potentials that favour it least, of those that the two crystals allow. A relaxation has settled once its forces are under 0.12 eV/Å and the next step promises under 0.03 eV, or once they are under 0.35 eV/Å and two steps have gained under 0.03 eV.", "check_against_measurements": {"summary": "This method failed its comparison with measurements on such contacts. Against published barriers of 12 compound contacts on Si and Ge, half of them sputtered nitrides and most with one reading, it was 0.30 eV off (root mean square). The difference between two contacts was 0.36 eV off, which is worse than the 0.26 eV of predicting none, and had the right sign in only 7 of 18 pairs that differ by 0.2 eV or more. Three of the nitrides, including the worst miss, had an amorphous layer at the interface, which the calculation lacks, but it fails without them too. SiGe and interface energies are unchecked. So these values are this method's, and aren't known to be a real contact's.", "properties": {}}, "notes": ["every interface is clean and at 0 K; the search lets the outer 3 to 4 Å of each crystal mix, which for a reactive metal can take up most or all of the contact, as that may be only 11 Å thick", "the search is short and can miss the lowest arrangement, and the barriers have no image lowering or band bending", "the k-mesh is shifted to leave out the zone's centre, so states at a band's very edge aren't sampled; a negative barrier means that the Fermi level lies in the band, and its size is rough", "VASP supplied the band edges' small steps from the k-mesh to the true extrema, and the spin–orbit shift"], "caution": "Some of these results are doubtful; see the notes after them.", "electron_barrier_eV": 0.26, "hole_barrier_eV": 0.86, "hse06_band_gap_eV": 1.12, "interface_energy_J_per_m2": -0.77, "interface_energy_with_no_reservoir_J_per_m2": -0.73, "values_are": "means over the cells", "cells_without_a_result": 0, "barrier_standard_error_eV": 0.1, "barrier_standard_error_is": "from the 0.14 eV by which such a contact's cells usually scatter", "chemical_potentials_against_the_elements_eV": {"Si": 0.0, "Y": -0.39, "Ni": -0.39}, "cells": [{"contact_face": "(100)", "contact_strains_percent": [5.1, -5.5], "area_angstrom2": 88.8, "formula": "Ni29Si103Y30", "electron_barrier_eV": 0.25, "hole_barrier_eV": 0.86, "interface_energy_J_per_m2": -0.92, "rough_electron_barriers_at_the_semiconductors_upper_and_lower_faces_from_the_field_in_its_middle_eV": [0.33, 0.18], "depth_of_the_deepest_atom_whose_bonding_differs_from_the_bulks_angstrom": 4.0, "k_mesh": [4, 2, 1], "largest_force_eV_per_angstrom": 0.119, "relaxation_settled": true, "thickest_mixed_layer_angstrom": 3.1, "contact_atoms": 59, "contact_atoms_over_3.6_angstrom_from_the_semiconductors": 24, "structure_from_the_learned_potential": {"lattice_angstrom": [[7.693, 0.0, 0.0], [0.0, 11.539, 0.0], [-3.83, -0.365, 35.72]], "species": ["Y", "Y", "Y", "Y", "Si", "Ni", "Ni", "Ni", "Si", "Ni", "Si", "Ni", "Ni", "Si", "Si", "Si", "Ni", "Ni", "Y", "Ni", "Y", "Y", "Y", "Y", "Si", "Si", "Si", "Si", "Si", "Si", "Si", "Si", "Si", "Si", "Si", "Si", "Si", "Si", "Si", "Si", "Si", "Si", "Si", "Si", "Si", "Si", "Si", "Si", "Si", "Si", "Si", "Si", "Si", "Si", "Si", "Si", "Si", "Si", "Si", "Si", "Si", "Si", "Si", "Si", "Si", "Si", "Si", "Si", "Si", "Si", "Si", "Si", "Si", "Si", "Si", "Si", "Si", "Si", "Si", "Si", "Si", "Si", "Si", "Si", "Si", "Si", "Si", "Si", "Si", "Si", "Si", "Si", "Si", "Si", "Si", "Si", "Si", "Si", "Si", "Si", "Si", "Si", "Si", "Si", "Si", "Si", "Si", "Si", "Si", "Si", "Si", "Si", "Si", "Si", "Y", "Si", "Si", "Si", "Si", "Si", "Si", "Ni", "Ni", "Si", "Ni", "Ni", "Y", "Y", "Y", "Y", "Y", "Y", "Y", "Y", "Ni", "Ni", "Ni", "Ni", "Ni", "Ni", "Ni", "Ni", "Y", "Y", "Y", "Y", "Y", "Y", "Y", "Y", "Ni", "Ni", "Ni", "Ni", "Ni", "Ni", "Ni", "Ni", "Y", "Y", "Y", "Y"], "cartesian_positions_angstrom": [[0.086, 2.767, -15.279], [7.682, 8.528, -15.206], [3.867, 8.418, -15.14], [3.8, 2.856, -15.171], [7.524, 5.79, -14.088], [7.656, 11.414, -13.983], [3.936, 11.431, -13.909], [4.284, 5.666, -13.94], [1.951, 0.938, -13.766], [1.991, 5.057, -13.781], [5.808, 1.238, -13.67], [1.946, 10.027, -13.549], [5.782, 9.959, -13.52], [1.811, 3.116, -12.72], [0.042, 9.595, -12.518], [3.836, 9.553, -12.504], [3.809, 1.849, -12.45], [0.104, 1.707, -12.358], [6.141, 3.846, -12.298], [3.532, 4.359, -11.968], [1.891, 7.128, -11.972], [5.784, 7.334, -11.967], [5.771, 0.032, -11.064], [1.981, 11.541, -11.003], [3.845, 2.578, -10.364], [0.068, 2.474, -10.252], [7.682, 5.304, -10.209], [0.018, 9.23, -10.209], [3.855, 9.229, -10.187], [3.878, 5.475, -10.148], [5.775, 2.104, -8.922], [1.904, 5.726, -8.855], [1.985, 2.114, -8.884], [5.81, 5.737, -8.816], [5.785, 9.516, -8.851], [1.928, 9.5, -8.839], [5.763, 0.054, -7.612], [1.94, 0.044, -7.6], [1.908, 7.627, -7.448], [5.772, 7.648, -7.441], [5.769, 3.866, -7.399], [1.933, 3.884, -7.392], [3.855, 0.007, -6.184], [3.853, 3.851, -6.074], [3.84, 7.681, -6.109], [-0.0, 0.014, -6.2], [0.002, 3.849, -6.082], [-0.004, 7.686, -6.097], [3.846, 1.923, -4.76], [3.846, 5.77, -4.76], [3.846, 9.616, -4.76], [0.0, 1.923, -4.76], [0.0, 5.77, -4.76], [0.0, 9.616, -4.76], [5.77, 9.616, -3.4], [5.77, 1.923, -3.4], [5.77, 5.77, -3.4], [1.923, 9.616, -3.4], [1.923, 1.923, -3.4], [1.923, 5.77, -3.4], [5.77, 11.539, -2.04], [5.77, 3.846, -2.04], [5.77, 7.693, -2.04], [1.923, 11.539, -2.04], [1.923, 3.846, -2.04], [1.923, 7.693, -2.04], [0.0, 7.693, -0.68], [0.0, 0.0, -0.68], [0.0, 3.846, -0.68], [3.846, 7.693, -0.68], [3.846, 0.0, -0.68], [3.846, 3.846, -0.68], [0.0, 9.616, 0.68], [0.0, 1.923, 0.68], [0.0, 5.77, 0.68], [3.846, 9.616, 0.68], [3.846, 1.923, 0.68], [3.846, 5.77, 0.68], [1.923, 5.77, 2.04], [1.923, 9.616, 2.04], [1.923, 1.923, 2.04], [5.77, 5.77, 2.04], [5.77, 9.616, 2.04], [5.77, 1.923, 2.04], [1.923, 7.693, 3.4], [1.923, 11.539, 3.4], [1.923, 3.846, 3.4], [5.77, 7.693, 3.4], [5.77, 11.539, 3.4], [5.77, 3.846, 3.4], [3.846, 3.846, 4.76], [3.846, 7.693, 4.76], [3.846, 0.0, 4.76], [0.0, 3.846, 4.76], [0.0, 7.693, 4.76], [0.0, 0.0, 4.76], [3.846, 5.755, 6.14], [3.847, 9.628, 6.133], [3.843, 1.926, 6.08], [7.693, 5.755, 6.131], [7.693, 9.63, 6.166], [7.691, 1.921, 6.084], [5.765, 1.95, 7.401], [1.923, 1.947, 7.404], [1.916, 5.737, 7.5], [5.778, 5.737, 7.499], [1.98, 9.647, 7.542], [5.712, 9.646, 7.543], [5.766, 3.787, 8.841], [1.924, 3.787, 8.841], [5.733, 7.598, 8.885], [1.955, 7.598, 8.886], [5.702, 0.273, 9.021], [1.996, 0.268, 9.024], [7.691, 9.775, 9.528], [7.69, 3.561, 10.333], [3.844, 3.597, 10.341], [3.844, 7.13, 10.421], [3.847, 0.858, 10.461], [7.689, 0.962, 10.482], [7.689, 7.13, 10.519], [1.933, 2.28, 10.758], [5.756, 2.28, 10.758], [3.846, 9.559, 10.933], [1.961, 8.264, 11.054], [5.728, 8.262, 11.054], [5.765, 5.274, 11.898], [1.919, 5.275, 11.896], [1.904, 11.102, 12.278], [5.784, 11.101, 12.285], [3.848, 2.455, 13.082], [-0.0, 2.485, 13.116], [7.686, 8.198, 13.239], [3.847, 8.116, 13.368], [7.688, 5.215, 14.166], [3.852, 5.195, 14.193], [3.846, 10.958, 14.339], [7.694, 10.968, 14.352], [5.786, 9.537, 14.859], [5.766, 3.848, 14.648], [1.906, 9.537, 14.846], [1.926, 3.854, 14.637], [5.785, 6.565, 15.816], [5.757, 0.844, 15.789], [1.9, 6.56, 15.804], [1.94, 0.848, 15.788], [7.712, 9.467, 16.853], [7.701, 3.697, 16.753], [3.834, 9.46, 16.854], [3.838, 3.699, 16.768], [7.702, 6.686, 17.872], [7.711, 0.94, 17.862], [3.824, 6.691, 17.842], [3.851, 0.933, 17.866], [5.787, 8.077, 18.406], [5.8, 2.367, 18.333], [1.911, 8.098, 18.421], [1.918, 2.342, 18.363], [5.746, 5.319, 19.335], [5.811, 11.017, 19.365], [1.905, 5.288, 19.374], [1.917, 11.072, 19.466]]}, "structure_relaxed_in_r2scan": {"lattice_angstrom": [[7.693, 0.0, 0.0], [0.0, 11.539, 0.0], [-3.823, -0.388, 35.794]], "species": ["Y", "Y", "Y", "Y", "Si", "Ni", "Ni", "Ni", "Si", "Ni", "Si", "Ni", "Ni", "Si", "Si", "Si", "Ni", "Ni", "Y", "Ni", "Y", "Y", "Y", "Y", "Si", "Si", "Si", "Si", "Si", "Si", "Si", "Si", "Si", "Si", "Si", "Si", "Si", "Si", "Si", "Si", "Si", "Si", "Si", "Si", "Si", "Si", "Si", "Si", "Si", "Si", "Si", "Si", "Si", "Si", "Si", "Si", "Si", "Si", "Si", "Si", "Si", "Si", "Si", "Si", "Si", "Si", "Si", "Si", "Si", "Si", "Si", "Si", "Si", "Si", "Si", "Si", "Si", "Si", "Si", "Si", "Si", "Si", "Si", "Si", "Si", "Si", "Si", "Si", "Si", "Si", "Si", "Si", "Si", "Si", "Si", "Si", "Si", "Si", "Si", "Si", "Si", "Si", "Si", "Si", "Si", "Si", "Si", "Si", "Si", "Si", "Si", "Si", "Si", "Si", "Y", "Si", "Si", "Si", "Si", "Si", "Si", "Ni", "Ni", "Si", "Ni", "Ni", "Y", "Y", "Y", "Y", "Y", "Y", "Y", "Y", "Ni", "Ni", "Ni", "Ni", "Ni", "Ni", "Ni", "Ni", "Y", "Y", "Y", "Y", "Y", "Y", "Y", "Y", "Ni", "Ni", "Ni", "Ni", "Ni", "Ni", "Ni", "Ni", "Y", "Y", "Y", "Y"], "cartesian_positions_angstrom": [[0.098, 2.767, -15.306], [7.669, 8.517, -15.24], [3.854, 8.398, -15.166], [3.788, 2.839, -15.208], [7.59, 5.801, -14.159], [7.656, 11.402, -13.93], [3.927, 11.431, -13.865], [4.27, 5.664, -13.981], [1.942, 0.944, -13.818], [2.018, 5.033, -13.755], [5.81, 1.23, -13.7], [1.943, 10.03, -13.572], [5.779, 9.969, -13.53], [1.807, 3.093, -12.754], [0.038, 9.526, -12.554], [3.831, 9.504, -12.533], [3.816, 1.852, -12.447], [0.091, 1.716, -12.341], [6.192, 3.894, -12.388], [3.552, 4.309, -11.946], [1.89, 7.131, -11.974], [5.768, 7.322, -12.013], [5.773, 0.039, -11.099], [1.975, 11.554, -11.07], [3.872, 2.549, -10.348], [0.037, 2.487, -10.238], [7.657, 5.222, -10.204], [0.017, 9.19, -10.225], [3.841, 9.185, -10.208], [3.9, 5.503, -10.177], [5.76, 2.095, -8.893], [1.903, 5.734, -8.894], [1.986, 2.116, -8.89], [5.802, 5.726, -8.805], [5.778, 9.514, -8.863], [1.922, 9.519, -8.844], [5.759, 0.041, -7.6], [1.931, 0.054, -7.598], [1.904, 7.632, -7.465], [5.775, 7.648, -7.447], [5.768, 3.865, -7.387], [1.937, 3.9, -7.411], [3.847, 0.007, -6.182], [3.848, 3.851, -6.073], [3.839, 7.682, -6.114], [-0.003, 0.014, -6.194], [0.008, 3.849, -6.081], [-0.003, 7.689, -6.098], [3.846, 1.923, -4.76], [3.846, 5.77, -4.76], [3.846, 9.616, -4.76], [0.0, 1.923, -4.76], [0.0, 5.77, -4.76], [0.0, 9.616, -4.76], [5.77, 9.616, -3.4], [5.77, 1.923, -3.4], [5.77, 5.77, -3.4], [1.923, 9.616, -3.4], [1.923, 1.923, -3.4], [1.923, 5.77, -3.4], [5.77, 11.539, -2.04], [5.77, 3.846, -2.04], [5.77, 7.693, -2.04], [1.923, 11.539, -2.04], [1.923, 3.846, -2.04], [1.923, 7.693, -2.04], [0.0, 7.693, -0.68], [0.0, 0.0, -0.68], [0.0, 3.846, -0.68], [3.846, 7.693, -0.68], [3.846, 0.0, -0.68], [3.846, 3.846, -0.68], [0.0, 9.616, 0.68], [0.0, 1.923, 0.68], [0.0, 5.77, 0.68], [3.846, 9.616, 0.68], [3.846, 1.923, 0.68], [3.846, 5.77, 0.68], [1.923, 5.77, 2.04], [1.923, 9.616, 2.04], [1.923, 1.923, 2.04], [5.77, 5.77, 2.04], [5.77, 9.616, 2.04], [5.77, 1.923, 2.04], [1.923, 7.693, 3.4], [1.923, 11.539, 3.4], [1.923, 3.846, 3.4], [5.77, 7.693, 3.4], [5.77, 11.539, 3.4], [5.77, 3.846, 3.4], [3.846, 3.846, 4.76], [3.846, 7.693, 4.76], [3.846, 0.0, 4.76], [0.0, 3.846, 4.76], [0.0, 7.693, 4.76], [0.0, 0.0, 4.76], [3.847, 5.761, 6.13], [3.848, 9.63, 6.113], [3.846, 1.926, 6.084], [7.694, 5.762, 6.125], [7.694, 9.627, 6.155], [7.693, 1.919, 6.09], [5.766, 1.944, 7.421], [1.928, 1.944, 7.423], [1.921, 5.753, 7.494], [5.773, 5.754, 7.494], [1.984, 9.648, 7.519], [5.712, 9.649, 7.519], [5.765, 3.815, 8.832], [1.931, 3.815, 8.833], [5.694, 7.617, 8.892], [1.998, 7.618, 8.892], [5.695, 0.264, 9.04], [2.0, 0.263, 9.042], [7.694, 9.74, 9.506], [7.694, 3.64, 10.325], [3.849, 3.699, 10.35], [3.848, 7.019, 10.488], [3.849, 0.873, 10.482], [7.692, 0.935, 10.479], [7.694, 7.075, 10.565], [1.933, 2.316, 10.699], [5.762, 2.316, 10.698], [3.847, 9.491, 10.96], [1.957, 8.177, 11.05], [5.737, 8.179, 11.047], [5.785, 5.265, 12.012], [1.908, 5.267, 12.009], [1.939, 11.076, 12.269], [5.756, 11.067, 12.275], [3.851, 2.442, 13.097], [-0.002, 2.444, 13.102], [7.69, 8.183, 13.269], [3.851, 8.089, 13.402], [7.692, 5.178, 14.247], [3.846, 5.144, 14.253], [3.848, 10.925, 14.379], [7.697, 10.899, 14.366], [5.777, 9.568, 14.866], [5.784, 3.85, 14.691], [1.922, 9.573, 14.852], [1.908, 3.855, 14.681], [5.782, 6.596, 15.846], [5.764, 0.88, 15.796], [1.912, 6.594, 15.841], [1.937, 0.886, 15.8], [7.716, 9.521, 16.874], [7.707, 3.726, 16.804], [3.833, 9.51, 16.888], [3.833, 3.724, 16.802], [7.701, 6.728, 17.931], [7.706, 0.953, 17.91], [3.83, 6.752, 17.898], [3.859, 0.959, 17.892], [5.784, 8.036, 18.421], [5.794, 2.316, 18.33], [1.905, 8.045, 18.433], [1.932, 2.294, 18.375], [5.743, 5.28, 19.388], [5.805, 10.994, 19.401], [1.92, 5.244, 19.436], [1.924, 11.056, 19.526]]}}, {"contact_face": "(110)", "contact_strains_percent": [-0.9, -1.3], "area_angstrom2": 88.8, "formula": "Ni29Si109Y30", "electron_barrier_eV": 0.27, "hole_barrier_eV": 0.85, "interface_energy_J_per_m2": -0.62, "rough_electron_barriers_at_the_semiconductors_upper_and_lower_faces_from_the_field_in_its_middle_eV": [0.15, 0.38], "k_mesh": [6, 2, 1], "largest_force_eV_per_angstrom": 0.099, "relaxation_settled": true, "thickest_mixed_layer_angstrom": 4.5, "contact_atoms": 59, "contact_atoms_over_3.6_angstrom_from_the_semiconductors": 19, "structure_from_the_learned_potential": {"lattice_angstrom": [[3.846, 3.846, 0.0], [-11.539, 11.539, 0.0], [4.684, -4.92, 36.94]], "species": ["Y", "Y", "Y", "Y", "Ni", "Ni", "Ni", "Ni", "Si", "Y", "Y", "Y", "Si", "Si", "Ni", "Si", "Si", "Ni", "Ni", "Y", "Ni", "Si", "Ni", "Si", "Si", "Y", "Si", "Si", "Si", "Si", "Si", "Si", "Si", "Si", "Si", "Si", "Si", "Si", "Si", "Si", "Si", "Si", "Si", "Si", "Si", "Si", "Si", "Si", "Si", "Si", "Si", "Si", "Si", "Si", "Si", "Si", "Si", "Si", "Si", "Si", "Si", "Si", "Si", "Si", "Si", "Si", "Si", "Si", "Si", "Si", "Si", "Si", "Si", "Si", "Si", "Si", "Si", "Si", "Si", "Si", "Si", "Si", "Si", "Si", "Si", "Si", "Si", "Si", "Si", "Si", "Si", "Si", "Si", "Si", "Si", "Si", "Si", "Si", "Si", "Si", "Si", "Si", "Si", "Si", "Si", "Si", "Si", "Si", "Si", "Si", "Si", "Si", "Si", "Si", "Si", "Si", "Si", "Si", "Si", "Si", "Y", "Y", "Y", "Si", "Y", "Si", "Si", "Si", "Si", "Y", "Ni", "Ni", "Ni", "Y", "Ni", "Si", "Y", "Y", "Y", "Ni", "Ni", "Si", "Ni", "Ni", "Y", "Y", "Y", "Y", "Ni", "Ni", "Ni", "Ni", "Y", "Y", "Y", "Y", "Ni", "Ni", "Ni", "Ni", "Y", "Y", "Y", "Y", "Ni", "Ni", "Ni", "Ni"], "cartesian_positions_angstrom": [[-2.759, 8.907, -15.412], [-8.503, 14.832, -15.095], [-7.345, 11.341, -14.9], [-1.564, 5.522, -14.392], [-3.965, 4.28, -14.132], [-5.176, 9.661, -14.411], [-9.942, 10.44, -14.104], [-9.766, 12.905, -13.73], [0.514, 3.26, -13.406], [1.595, 6.03, -13.228], [-8.424, 8.415, -13.203], [-4.682, 7.036, -13.138], [-1.916, 8.005, -12.772], [-7.634, 13.202, -12.729], [-3.582, 9.617, -12.406], [-3.33, 4.697, -11.853], [-5.826, 9.623, -12.296], [-7.361, 11.145, -11.759], [2.276, 3.004, -11.763], [-10.198, 11.711, -11.386], [-1.824, 6.314, -11.175], [-6.721, 7.473, -11.127], [-1.683, 9.285, -10.897], [2.358, 4.97, -10.772], [0.366, 6.485, -10.53], [-0.385, 3.701, -10.542], [-7.699, 13.014, -10.331], [-7.655, 9.523, -10.232], [-3.939, 8.927, -10.23], [-3.844, 6.552, -9.978], [1.839, 2.002, -9.108], [-1.853, 5.936, -8.895], [-5.796, 13.416, -8.922], [-1.952, 9.602, -8.698], [-5.752, 9.587, -8.833], [1.712, 5.793, -8.696], [-9.676, 11.587, -7.632], [-1.858, 3.951, -7.519], [1.897, 3.784, -7.501], [-5.777, 11.534, -7.501], [-1.846, 7.7, -7.378], [-5.8, 7.712, -7.428], [-7.724, 7.7, -6.098], [-7.747, 11.542, -6.184], [-3.769, 3.861, -6.098], [-3.839, 7.684, -6.105], [-11.534, 11.543, -6.162], [0.017, 3.835, -6.105], [-7.693, 9.616, -4.76], [-7.693, 13.462, -4.76], [-3.846, 5.77, -4.76], [-3.846, 9.616, -4.76], [0.0, 1.923, -4.76], [0.0, 5.77, -4.76], [-5.77, 5.77, -3.4], [-5.77, 9.616, -3.4], [-1.923, 1.923, -3.4], [-1.923, 5.77, -3.4], [-9.616, 9.616, -3.4], [-9.616, 13.462, -3.4], [-5.77, 7.693, -2.04], [-5.77, 11.539, -2.04], [-1.923, 3.846, -2.04], [-1.923, 7.693, -2.04], [-9.616, 11.539, -2.04], [1.923, 3.846, -2.04], [-3.846, 3.846, -0.68], [-3.846, 7.693, -0.68], [-11.539, 11.539, -0.68], [0.0, 3.846, -0.68], [-7.693, 7.693, -0.68], [-7.693, 11.539, -0.68], [-3.846, 5.77, 0.68], [-3.846, 9.616, 0.68], [0.0, 1.923, 0.68], [0.0, 5.77, 0.68], [-7.693, 9.616, 0.68], [-7.693, 13.462, 0.68], [-1.923, 1.923, 2.04], [-1.923, 5.77, 2.04], [-9.616, 9.616, 2.04], [-9.616, 13.462, 2.04], [-5.77, 5.77, 2.04], [-5.77, 9.616, 2.04], [-1.923, 3.846, 3.4], [-1.923, 7.693, 3.4], [-9.616, 11.539, 3.4], [1.923, 3.846, 3.4], [-5.77, 7.693, 3.4], [-5.77, 11.539, 3.4], [-11.539, 11.539, 4.76], [0.0, 3.846, 4.76], [-7.693, 7.693, 4.76], [-7.693, 11.539, 4.76], [-3.846, 3.846, 4.76], [-3.846, 7.693, 4.76], [0.006, 1.919, 6.153], [0.033, 5.782, 6.128], [-7.746, 9.61, 6.085], [-7.696, 13.474, 6.149], [-3.802, 5.76, 6.097], [-3.875, 9.616, 6.129], [-5.733, 5.776, 7.399], [1.938, 1.972, 7.533], [1.93, 5.734, 7.532], [-5.866, 9.553, 7.443], [-1.89, 5.768, 7.477], [-9.606, 9.65, 7.511], [-5.92, 11.484, 8.75], [-1.763, 3.848, 8.852], [-2.001, 7.74, 8.785], [-9.646, 11.6, 8.912], [-5.876, 7.626, 8.823], [1.882, 3.852, 9.001], [0.027, 7.808, 9.986], [-4.013, 10.728, 9.917], [0.01, 0.252, 10.323], [-3.935, 8.196, 10.203], [-7.72, 11.865, 10.312], [-0.0, 3.7, 10.48], [-8.924, 9.228, 11.115], [-1.897, 5.894, 11.242], [-5.843, 6.203, 11.689], [-7.822, 13.791, 11.876], [1.799, 5.687, 11.936], [-7.022, 10.962, 12.391], [-3.959, 4.13, 12.244], [-3.626, 7.834, 12.682], [-4.643, 11.326, 13.366], [-10.06, 12.206, 13.007], [-8.393, 9.9, 13.847], [2.767, 3.4, 13.662], [-3.939, 5.908, 13.88], [-6.016, 8.738, 14.115], [-3.346, 9.615, 14.087], [-2.233, 4.273, 13.811], [-6.947, 12.758, 14.619], [-1.089, 6.961, 14.538], [0.322, 3.538, 14.827], [1.792, 5.975, 14.891], [-4.448, 11.654, 15.61], [-3.599, 7.595, 15.621], [-9.389, 13.159, 15.748], [-4.872, 9.363, 16.349], [-2.18, 10.046, 16.48], [3.516, 4.148, 16.254], [-2.774, 4.761, 16.662], [-8.496, 10.518, 16.802], [-1.717, 7.31, 17.204], [-7.366, 13.115, 17.417], [-0.823, 2.84, 17.37], [-6.721, 8.661, 17.706], [0.477, 5.431, 17.853], [-5.414, 11.298, 18.331], [-4.057, 8.013, 18.669], [1.698, 2.085, 18.54], [-6.624, 6.738, 19.196], [-0.808, 0.866, 19.02], [-2.061, 5.981, 19.209], [-7.927, 11.742, 19.557], [-0.818, 8.535, 19.804], [-6.601, 14.228, 20.003], [-1.372, 3.366, 20.228], [-7.103, 9.235, 20.623], [-0.124, 5.968, 20.616], [-5.91, 11.704, 21.223], [0.631, 1.36, 21.111], [-5.2, 7.146, 21.035]]}, "structure_relaxed_in_r2scan": {"lattice_angstrom": [[3.846, 3.846, 0.0], [-11.539, 11.539, 0.0], [4.68, -4.887, 36.942]], "species": ["Y", "Y", "Y", "Y", "Ni", "Ni", "Ni", "Ni", "Si", "Y", "Y", "Y", "Si", "Si", "Ni", "Si", "Si", "Ni", "Ni", "Y", "Ni", "Si", "Ni", "Si", "Si", "Y", "Si", "Si", "Si", "Si", "Si", "Si", "Si", "Si", "Si", "Si", "Si", "Si", "Si", "Si", "Si", "Si", "Si", "Si", "Si", "Si", "Si", "Si", "Si", "Si", "Si", "Si", "Si", "Si", "Si", "Si", "Si", "Si", "Si", "Si", "Si", "Si", "Si", "Si", "Si", "Si", "Si", "Si", "Si", "Si", "Si", "Si", "Si", "Si", "Si", "Si", "Si", "Si", "Si", "Si", "Si", "Si", "Si", "Si", "Si", "Si", "Si", "Si", "Si", "Si", "Si", "Si", "Si", "Si", "Si", "Si", "Si", "Si", "Si", "Si", "Si", "Si", "Si", "Si", "Si", "Si", "Si", "Si", "Si", "Si", "Si", "Si", "Si", "Si", "Si", "Si", "Si", "Si", "Si", "Si", "Y", "Y", "Y", "Si", "Y", "Si", "Si", "Si", "Si", "Y", "Ni", "Ni", "Ni", "Y", "Ni", "Si", "Y", "Y", "Y", "Ni", "Ni", "Si", "Ni", "Ni", "Y", "Y", "Y", "Y", "Ni", "Ni", "Ni", "Ni", "Y", "Y", "Y", "Y", "Ni", "Ni", "Ni", "Ni", "Y", "Y", "Y", "Y", "Ni", "Ni", "Ni", "Ni"], "cartesian_positions_angstrom": [[-2.751, 8.867, -15.422], [-8.495, 14.797, -15.113], [-7.329, 11.342, -14.905], [-1.558, 5.53, -14.359], [-3.982, 4.341, -14.084], [-5.144, 9.682, -14.439], [-9.951, 10.486, -14.056], [-9.737, 12.92, -13.665], [0.547, 3.29, -13.418], [1.633, 6.065, -13.249], [-8.439, 8.445, -13.234], [-4.709, 7.057, -13.163], [-1.943, 8.025, -12.737], [-7.614, 13.21, -12.732], [-3.618, 9.614, -12.386], [-3.38, 4.711, -11.835], [-5.86, 9.636, -12.354], [-7.388, 11.163, -11.768], [2.299, 2.975, -11.705], [-10.202, 11.68, -11.338], [-1.833, 6.284, -11.143], [-6.75, 7.514, -11.192], [-1.686, 9.361, -10.908], [2.338, 4.971, -10.77], [0.362, 6.481, -10.552], [-0.372, 3.684, -10.531], [-7.712, 13.008, -10.33], [-7.664, 9.526, -10.242], [-3.897, 8.943, -10.177], [-3.854, 6.597, -9.97], [1.833, 1.994, -9.098], [-1.869, 5.92, -8.88], [-5.797, 13.412, -8.919], [-1.957, 9.585, -8.693], [-5.755, 9.589, -8.843], [1.685, 5.788, -8.703], [-9.679, 11.588, -7.624], [-1.86, 3.943, -7.512], [1.894, 3.773, -7.496], [-5.781, 11.527, -7.498], [-1.836, 7.693, -7.374], [-5.797, 7.71, -7.436], [-7.72, 7.7, -6.101], [-7.748, 11.538, -6.178], [-3.766, 3.855, -6.088], [-3.839, 7.685, -6.108], [-11.537, 11.543, -6.157], [0.016, 3.833, -6.105], [-7.693, 9.616, -4.76], [-7.693, 13.462, -4.76], [-3.846, 5.77, -4.76], [-3.846, 9.616, -4.76], [0.0, 1.923, -4.76], [0.0, 5.77, -4.76], [-5.77, 5.77, -3.4], [-5.77, 9.616, -3.4], [-1.923, 1.923, -3.4], [-1.923, 5.77, -3.4], [-9.616, 9.616, -3.4], [-9.616, 13.462, -3.4], [-5.77, 7.693, -2.04], [-5.77, 11.539, -2.04], [-1.923, 3.846, -2.04], [-1.923, 7.693, -2.04], [-9.616, 11.539, -2.04], [1.923, 3.846, -2.04], [-3.846, 3.846, -0.68], [-3.846, 7.693, -0.68], [-11.539, 11.539, -0.68], [0.0, 3.846, -0.68], [-7.693, 7.693, -0.68], [-7.693, 11.539, -0.68], [-3.846, 5.77, 0.68], [-3.846, 9.616, 0.68], [0.0, 1.923, 0.68], [0.0, 5.77, 0.68], [-7.693, 9.616, 0.68], [-7.693, 13.462, 0.68], [-1.923, 1.923, 2.04], [-1.923, 5.77, 2.04], [-9.616, 9.616, 2.04], [-9.616, 13.462, 2.04], [-5.77, 5.77, 2.04], [-5.77, 9.616, 2.04], [-1.923, 3.846, 3.4], [-1.923, 7.693, 3.4], [-9.616, 11.539, 3.4], [1.923, 3.846, 3.4], [-5.77, 7.693, 3.4], [-5.77, 11.539, 3.4], [-11.539, 11.539, 4.76], [0.0, 3.846, 4.76], [-7.693, 7.693, 4.76], [-7.693, 11.539, 4.76], [-3.846, 3.846, 4.76], [-3.846, 7.693, 4.76], [0.002, 1.921, 6.158], [0.041, 5.783, 6.135], [-7.736, 9.608, 6.079], [-7.706, 13.467, 6.144], [-3.805, 5.762, 6.093], [-3.873, 9.613, 6.126], [-5.735, 5.789, 7.403], [1.931, 1.964, 7.536], [1.938, 5.73, 7.561], [-5.86, 9.53, 7.438], [-1.892, 5.768, 7.47], [-9.606, 9.627, 7.487], [-5.905, 11.46, 8.725], [-1.764, 3.86, 8.864], [-2.005, 7.753, 8.77], [-9.68, 11.572, 8.891], [-5.866, 7.628, 8.847], [1.898, 3.833, 9.03], [0.016, 7.915, 9.987], [-4.01, 10.711, 9.93], [0.032, 0.21, 10.394], [-3.915, 8.221, 10.221], [-7.745, 11.862, 10.255], [-0.006, 3.753, 10.48], [-9.007, 9.246, 11.045], [-1.898, 5.943, 11.226], [-5.818, 6.237, 11.731], [-7.863, 13.652, 11.913], [1.836, 5.747, 11.906], [-7.11, 11.043, 12.366], [-3.954, 4.111, 12.259], [-3.623, 7.863, 12.679], [-4.638, 11.371, 13.338], [-10.128, 12.165, 13.028], [-8.384, 9.856, 13.786], [2.767, 3.296, 13.71], [-3.897, 5.918, 13.862], [-6.016, 8.808, 14.15], [-3.366, 9.66, 14.076], [-2.22, 4.263, 13.794], [-6.964, 12.714, 14.657], [-1.061, 6.944, 14.551], [0.332, 3.578, 14.842], [1.821, 6.031, 14.933], [-4.472, 11.627, 15.587], [-3.576, 7.607, 15.572], [-9.378, 13.2, 15.774], [-4.862, 9.325, 16.355], [-2.178, 10.069, 16.465], [3.526, 4.162, 16.255], [-2.778, 4.761, 16.662], [-8.532, 10.505, 16.817], [-1.73, 7.318, 17.19], [-7.391, 13.085, 17.441], [-0.826, 2.816, 17.364], [-6.728, 8.655, 17.698], [0.49, 5.412, 17.848], [-5.406, 11.288, 18.324], [-4.041, 8.02, 18.666], [1.722, 2.102, 18.559], [-6.581, 6.757, 19.204], [-0.767, 0.877, 19.039], [-2.053, 6.007, 19.19], [-7.893, 11.766, 19.609], [-0.804, 8.559, 19.806], [-6.562, 14.225, 20.047], [-1.388, 3.371, 20.219], [-7.104, 9.221, 20.607], [-0.146, 5.975, 20.572], [-5.941, 11.623, 21.306], [0.61, 1.353, 21.112], [-5.178, 7.174, 21.064]]}}], "notes_on_the_results": {"notes": ["in all of its cells the two crystals have mixed, so the interface isn't abrupt: the barrier there is that of the mixed layer found, and not of the contact's own crystal and face, and the interface energy includes the heat of that reaction, as far as this thin cell and short search let it go"]}, "run_times": ["structure search with the learned potential PET-MAD, 5 runs (112 to 179 atoms): 486 to 954 s each on 16 vCPUs (AMD EPYC, Intel Xeon).", "r²SCAN relaxation in our DFT code, 2 runs (162 to 168 atoms): 138 to 241 s each on 16 vCPUs (AMD EPYC).", "r²SCAN single point in our DFT code (162 atoms): 793 s on 16 vCPUs (AMD EPYC).", "r²SCAN single point in our DFT code (168 atoms): 353 s on 16 vCPUs (Intel Xeon)."]}